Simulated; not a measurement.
{"formula": "NiPt2Ag", "space_group": "R-3m", "property": "surface energy and work function", "of": {"face": "(1 0 -1 1)", "termination": "half a plane of Ag, with Pt at 0.58 Å beneath it as cut"}, "method": {"name": "r²SCAN on a slab", "program": "dft", "known_error": "In our r²SCAN tests on four faces of Fe and Ni, work functions were 0.25 to 1.0 eV too low, and Fe's mean surface energy matched measurement; other magnets' are untested."}, "notes": ["The slab was started in the crystal's magnetic order, and no other was tried at the face.", "The surface stress is rough: in our test on one face of a metal, it went from 0.8 to 1.9 N/m with the mesh and the thickness.", "The moments are sizes, for each element's outermost atoms, however deep those lie. Each is within a sphere whose radius is about 0.4 of its atom's shortest bond, so a change in that bond at the face changes the value by that alone.", "The cut leaves half of one plane on each side, and a face that ends in a whole plane can have very different values.", "The slab is bare and stoichiometric. A learned potential (PET-OMat) chose its cut and starting positions, from which r²SCAN relaxed it. A reconstruction may have been missed, and no other thickness was tried.", "The values leave out spin–orbit coupling.", "The remaining notes are on the crystal's structure and ground state.", "r²SCAN can give a metal moments that are too large, or that the real one lacks, and can choose the wrong order."], "structure": {"cell": {"a": 2.765, "c": 26.797}, "sites": [["Ni", "3a", 0, 0, 0], ["Pt", "6c", 0, 0, 0.2573], ["Ag", "3b", 0, 0, 0.5]], "relaxed_in": "r²SCAN", "starting_structure": "a calculated one from the Alexandria database", "slab": {"atoms": 40, "thickness_A": 11.9, "surface_cell": {"a": 2.76, "b": 17.94, "gamma": 90.0}}}, "values": {"surface_energy_J_per_m2": 1.66, "work_function_eV": 4.9, "tensile_surface_stress_averaged_over_directions_N_per_m": 2.0, "outer_atoms_move_out_from_slab_middle_A": {"Ag": 0.02}, "moment_within_spheres_of_topmost_atoms_μB": {"Ni": 1.21}, "their_moment_within_spheres_in_the_crystal_μB": {"Ni": 1.11}}, "ground_state": {"method": "r²SCAN", "program": "dft", "energy_above_hull_meV_per_atom": 20, "magnetic_order": "ferromagnetic"}, "notes_on_the_results": {"notes": ["The cut breaks 16.1 Pt–Pt (2.76 Å), 12.1 Pt–Ag (2.91 Å), 8.1 Ag–Ag (2.76 Å), 8.1 Ni–Ni (2.76 Å) and 8.1 Ni–Pt (2.59 Å) bonds per nm², for the two new faces together.", "Another cut of this face gives 1.68 J/m², as the mean of its two sides.", "Another cut of this face gives 1.76 J/m²."]}, "run_times": {"this_property": ["The learned potential PET-OMat, first guess at the structure, which DFT may not use (4 atoms): 9 s on 4 vCPUs (Intel Xeon).", "The learned potential PET-OMat, screening and relaxations of candidate slabs, 3 runs (at most 96 atoms): from 20 s (1 face) to 2.4 min (13 faces) on 16 vCPUs (AMD EPYC), summing to 3.4 min.", "r²SCAN relaxation in a fixed cell, 5 runs (spin-polarised, cell with vacuum): from 14 s (8 atoms, 196 k-points, 3 steps) to 4.8 min (40 atoms, 42 k-points, 4 steps) on 16 vCPUs (Intel Xeon), summing to 15 min.", "r²SCAN single point, 4 runs (spin-polarised): from 66 s (8 atoms, 400 k-points, cell with vacuum) to 3.0 min (4 atoms, 3,480 k-points) on 4 vCPUs (Intel Xeon), summing to 8.0 min.", "r²SCAN single point, 5 runs (spin-polarised): from 98 s (20 atoms, 120 k-points, cell with vacuum) to 7.1 min (40 atoms, 80 k-points, cell with vacuum) on 16 vCPUs (Intel Xeon), summing to 22 min.", "Together these used 11 vCPU-hours.", "These runs were for 5 cuts of its faces together."]}}